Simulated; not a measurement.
{"title": "First ligand exchange, on chlorinated α-Al₂O₃(0001), with 5.1 terminal Cl and 5.1 bridging OH per nm²: HfCl₄ binds at O–H and loses Cl as HCl", "sort": "first ligand exchange", "process": "Steps of this sort occur in a precursor's half-cycle of atomic layer deposition. These molecules and this surface are one of many combinations that were calculated for comparison, and need not be a working process.", "equation": "O–H* + HfCl₄ → O–HfCl₃* + HCl", "notation": "A star marks what is bound to the surface.", "surface": "chlorinated α-Al₂O₃(0001), with 5.1 terminal Cl and 5.1 bridging OH per nm²", "molecules": ["HfCl₄, hafnium tetrachloride", "HCl, hydrogen chloride"], "series": [{"series": "on several surfaces: HfCl₄ binds at X–H and loses Cl as HCl", "what_changes": "the surface", "here": "chlorinated α-Al₂O₃(0001), with 5.1 terminal Cl and 5.1 bridging OH per nm²"}, {"series": "on chlorinated α-Al₂O₃(0001), with 5.1 terminal Cl and 5.1 bridging OH per nm²: MCl₄ binds at O–H and loses Cl as HCl", "what_changes": "the central atom M", "here": "Hf"}, {"series": "on chlorinated α-Al₂O₃(0001), with 5.1 terminal Cl and 5.1 bridging OH per nm²: HfL₄ binds at O–H and loses L as HL", "what_changes": "the ligand L", "here": "Cl"}], "method": {"slab": "The slab was cut from the bulk crystal, with 4 Al–O₃–Al layers, of which the lowest is held. One HCl was split at each outer Al. Its back has the same ending, which is held too. The cell has r²SCAN+rVV10's own lattice constants. For this record DFT relaxed all but the 49 held atoms of the slab's 168 (Al₅₆H₁₄O₈₄Cl₁₄), in a periodic cell of 12.58 by 12.58 Å at 120° (1.37 nm²) that is 30 Å high. Any DFT that went into making the slab beforehand, as for its lattice constants, was done in our DFT code, another plane-wave PAW code.", "dft": "Plane-wave PAW DFT in VASP 6.6.1, with a cutoff of 500 eV, the Γ point alone, Gaussian smearing of 0.01 eV and a dipole correction. Each gas is one molecule in a box, at the same cutoff. The PAW datasets are VASP's Al, Cl_h, H_GW, Hf_sv_GW and O_GW_new, whose projectors are applied in real space on slabs. Structures were converged on r²SCAN+rVV10's own forces, to 0.03 eV/Å unless a doubt says otherwise, by our optimiser, in which a learned potential only chooses the next point. Each energy is then a single point from a fresh start, with its total moment held at a whole number. Where a closed shell on a slab had orbitals that polarise easily, or a narrow gap, a start with opposed moments was tried too, and a triplet if that won, if the gap was narrow or, in r²SCAN+rVV10, if one atom had filled and empty levels close together. A molecule with a small gap was tried at other total moments. Other methods began from r²SCAN+rVV10's moments, and on a slab kept an open shell's total. The lowest state is given, and that search can miss a lower one. The values in HSE06-D3(BJ), rev-vdW-DF2 and RPBE are such single points on r²SCAN+rVV10's structures, and not those methods' own minima or saddles. RPBE has no dispersion term, so can put a state that dispersion binds, as it does a large adsorbed molecule, far too high. Short launches in RPBE start each run, seed its spins, and print the charges of r²SCAN+rVV10's orbitals, which they then hold still. Their energies and forces, of which VASP can warn, aren't used.", "search": "Paths were searched with the potential PET-MAD (PET-MAD-S 1.6, learned from r²SCAN without spin), with D3(BJ) added. From 12 choices of reacting atoms it relaxed 203 poses with the bonds half made, tried to climb from 18 of them to saddles, and drove the bonds from 20 other starts, and found 15 paths, repeats included. The choices were of these sorts: at an OH bonded to three Al, with that group's own hydrogen; at an O atom bonded to three Al, with the proton of a neighbour, an OH bonded to three Al; at an OH bonded to three Al, with that group's own hydrogen, from a start that also touches an O atom bonded to three Al. A second learned potential made 133 further searches for saddles and relaxed 200 poses of the adsorbed gas. The path that is given began as the second potential's proposal. 6 of the lowest paths were then tried in DFT. The record gives one that runs downhill from the gas if there is one, and otherwise the lowest, preferring those without side reactions. Each saddle has a negative curvature in DFT, and was followed down on both sides. A lower path, or another reaction altogether, may exist. Any barrier between the gas and the path's start wasn't searched for in DFT.", "zero_point_terms": "They are harmonic, from the vibrations of 13 atoms at and around the reacting bonds, with all the others held. Each is for r²SCAN+rVV10's own states, and needn't suit a method whose value is between others. DFT's are from central differences of 0.03 Å, which soften the turning of an X–H, so that a free H₂'s or HF's reads up to about 200i cm⁻¹. "}, "known_errors": ["This sort of step missed our check against measurements. Against 4 measured apparent activation energies, of silanes with silica's OH and of water with Al–CH₃, with zero-point terms added, r²SCAN+rVV10 was off by 0.27 eV on average (31% of their mean size), and too low in 2. On the same structures the error was 0.26 eV (30%) in HSE06-D3(BJ), 0.28 eV (33%) in rev-vdW-DF2, 0.48 eV (56%) in RPBE. Of 5 differences over 0.3 eV between those cases, r²SCAN+rVV10 had the right sign in 3, and was off by 0.45 eV (55%) on average. One reference was measured in supercritical CO₂, and one is our slope through two measured rates. No barrier of a metal precursor, or on a nitride, was checked. As a rough test of energies, one molecule's ligand exchanges in r²SCAN+rVV10 released this share of a whole cycle's measured heat, which includes the film's condensation: 72% for Al₂O₃. These checks, and any counts of repeated searches, are from calculations in our DFT code, another code. On our DFT code's structures for 81 cases, VASP's barriers and energies differed from that code's by a mean 0.016 eV in r²SCAN+rVV10 (1.4% of their mean size), by 0.009 eV or less in HSE06-D3(BJ) and RPBE (under 1%), and by 0.031 eV in rev-vdW-DF2 (3%). In the 38 quickest of 64 cases that were repeated whole, r²SCAN+rVV10's values differed by a median 0.013 eV (1%). But three of those searches ended with another path or site, and had values up to fourfold, or 1.5 eV, apart.", "In 97 random steps of this kind, searched with one potential, a second search with twice the tries found a path more than 0.1 eV lower, or one with no barrier, in 16, where barriers averaged 0.9 eV. Three slower ones hadn't ended, and neither search can find a mechanism that wasn't among its routes.", "In our DFT code, a finer k-mesh moved barriers and reaction energies by under 0.01 eV on average (under 1%), and by 0.17 eV at most.", "Energies are electronic ones, extrapolated to no smearing, with no zero-point, thermal or entropy terms and no spin–orbit coupling. They hold for this slab and coverage, and the slab's size wasn't varied for this case."], "doubts": ["Some of these results are doubtful; see the notes after them."], "reacting_bonds": {"site_and_mechanism": "at an OH bonded to three Al, with that group's own hydrogen, from a start that also touches an O atom bonded to three Al (as the search began, since a pair that it drew together doesn't meet on the path)", "bonds_to_form": ["H159–Cl170", "Hf169–O147"], "bonds_to_break": ["O147–H159"], "pairs_that_the_search_drew_together": ["Hf169–O134"], "bonds_free_to_break_or_stay": ["Hf169–Cl170"]}, "outcome": "Two saddles were found on the path.", "values": [{"quantity": "barrier", "definition": "The energy of saddle 2 less that of the adsorbed complex. It's the path's largest rise from a minimum to a later saddle. The path itself starts 0.04 eV above the latter, and no barrier between those two was calculated.", "eV": {"r²SCAN+rVV10": 1.96, "HSE06-D3(BJ)": 1.91, "rev-vdW-DF2": 1.91, "RPBE": 2.95}, "agreement": "The slab's 3 methods with dispersion span 0.05 eV, or 3% of r²SCAN+rVV10's value.", "zero_point_term_to_add_eV": {"r²SCAN+rVV10": -0.12}}, {"quantity": "saddle's energy from the gas", "definition": "The energy of saddle 2 less that of the reactants apart. It's negative where the saddle lies below the gas's level.", "eV": {"r²SCAN+rVV10": 1.6, "HSE06-D3(BJ)": 1.42, "rev-vdW-DF2": 1.62, "RPBE": 3.9}, "agreement": "The slab's 3 methods with dispersion agree on the sign, and span 0.20 eV, or 13% of r²SCAN+rVV10's value. RPBE, without dispersion, has the same sign as r²SCAN+rVV10.", "zero_point_term_to_add_eV": {"r²SCAN+rVV10": -0.1}}, {"quantity": "reverse barrier", "definition": "The energy of saddle 1 less that of intermediate 1. It's the largest such rise on the way back from the path's end.", "eV": {"r²SCAN+rVV10": 0.28, "HSE06-D3(BJ)": 0.28, "rev-vdW-DF2": 0.3, "RPBE": 0.48}, "agreement": "The slab's 3 methods with dispersion span 0.02 eV, or 7% of r²SCAN+rVV10's value.", "zero_point_term_to_add_eV": {"r²SCAN+rVV10": -0.01}}, {"quantity": "largest rise", "definition": "Each method's own largest rise from one state to a later one, between the reactants and the products, among the states that it calculated. In r²SCAN+rVV10 it's from the adsorbed complex to saddle 2.", "eV": {"r²SCAN+rVV10": 1.96, "HSE06-D3(BJ)": 1.91, "rev-vdW-DF2": 1.91, "RPBE": 3.91}, "agreement": "The slab's 3 methods with dispersion span 0.05 eV, or 3% of r²SCAN+rVV10's value.", "zero_point_term_to_add_eV": {"r²SCAN+rVV10": -0.12}}, {"quantity": "adsorption energy", "definition": "The energy of the adsorbed complex less that of the reactants apart. It's negative where the gas binds, before it reacts. Places near the reacting sites were searched, and DFT also began from the lowest pose of a separate search over the whole face.", "eV": {"r²SCAN+rVV10": -0.36, "HSE06-D3(BJ)": -0.49, "rev-vdW-DF2": -0.29, "RPBE": 0.95}, "agreement": "The slab's 3 methods with dispersion agree on the sign, and span 0.20 eV, or 56% of r²SCAN+rVV10's value. RPBE, without dispersion, has the opposite sign to r²SCAN+rVV10.", "zero_point_term_to_add_eV": {"r²SCAN+rVV10": 0.02}}, {"quantity": "reaction energy", "definition": "The energy of the products apart less that of the reactants apart. It's negative where the step releases energy. The surface after was relaxed from this path's end, and may not be in its lowest form.", "eV": {"r²SCAN+rVV10": 1.34, "HSE06-D3(BJ)": 1.14, "rev-vdW-DF2": 1.32, "RPBE": 2.86}, "agreement": "The slab's 3 methods with dispersion agree on the sign, and span 0.20 eV, or 15% of r²SCAN+rVV10's value. RPBE, without dispersion, has the same sign as r²SCAN+rVV10.", "zero_point_term_to_add_eV": {"r²SCAN+rVV10": -0.14}}, {"quantity": "reaction energy to the lowest product found", "definition": "The same equation's energy, to the lowest product of a separate search over sites and conformers, which a learned potential proposed and DFT relaxed. No path to that product was calculated. This case's series take this value. Its route or site, before it relaxed: with the Hf set on two O of the face's, in a search over the places beside its anchor. In it O145 is bonded to Al152, Al120, Al116 and Hf169; Hf169 is bonded to O134, O133, O145, Cl172, Cl170, Cl173 and Cl164. It's the lower of the two in r²SCAN+rVV10, but in RPBE the product of the plain reaction energy lies lower.", "eV": {"r²SCAN+rVV10": 0.92, "HSE06-D3(BJ)": 0.68, "rev-vdW-DF2": 0.91, "RPBE": 3.2}, "agreement": "The slab's 3 methods with dispersion agree on the sign, and span 0.24 eV, or 26% of r²SCAN+rVV10's value. RPBE, without dispersion, has the same sign as r²SCAN+rVV10."}, {"quantity": "reaction energy before anything leaves", "definition": "The energy of the path's end less that of the reactants apart.", "eV": {"r²SCAN+rVV10": 1.56, "HSE06-D3(BJ)": 1.37, "rev-vdW-DF2": 1.58, "RPBE": 3.91}, "agreement": "The slab's 3 methods with dispersion agree on the sign, and span 0.21 eV, or 13% of r²SCAN+rVV10's value. RPBE, without dispersion, has the same sign as r²SCAN+rVV10.", "zero_point_term_to_add_eV": {"r²SCAN+rVV10": -0.08}}, {"quantity": "desorption energy of what leaves", "definition": "The energy of the products apart less that of the path's end. It includes the surface's relaxation afterwards, and no barrier to it was searched for.", "eV": {"r²SCAN+rVV10": -0.21, "HSE06-D3(BJ)": -0.22, "rev-vdW-DF2": -0.27, "RPBE": -1.05}, "agreement": "The slab's 3 methods with dispersion agree on the sign, and span 0.06 eV, or 29% of r²SCAN+rVV10's value. RPBE, without dispersion, has the same sign as r²SCAN+rVV10.", "zero_point_term_to_add_eV": {"r²SCAN+rVV10": -0.06}}], "rate_constants": {"about": "log₁₀ of rates in s⁻¹ over one saddle at one site, by harmonic transition-state theory. Each takes its method's energies, and r²SCAN+rVV10's quantum vibrations of the atoms that the zero-point terms cover, with those under 50 cm⁻¹ raised to that. The spread is that of the methods with dispersion. It isn't the whole error, since tunnelling, other paths, anharmonic motion and the other atoms' entropy are left out. None is given where a barrier is too low for the theory, or from a molecule that the method binds by under 3kT. They haven't been checked against measurements, and aren't rates of growth or etching.", "tables": [{"of": "From the gas over saddle 2. It's for a free site and an ideal gas at 1 Torr, and holds while adsorbed molecules mostly desorb again. None is given where they would mostly fill the site.", "rates": [{"celsius": 100, "log10_per_second": {"r²SCAN+rVV10": -21.0, "HSE06-D3(BJ)": -18.5, "rev-vdW-DF2": -21.3, "RPBE": -52.1}, "spread_in_decades": 2.8}, {"celsius": 200, "log10_per_second": {"r²SCAN+rVV10": -16.6, "HSE06-D3(BJ)": -14.6, "rev-vdW-DF2": -16.7, "RPBE": -41.1}, "spread_in_decades": 2.1}, {"celsius": 300, "log10_per_second": {"r²SCAN+rVV10": -13.6, "HSE06-D3(BJ)": -12.0, "rev-vdW-DF2": -13.7, "RPBE": -33.8}, "spread_in_decades": 1.7}, {"celsius": 400, "log10_per_second": {"r²SCAN+rVV10": -11.5, "HSE06-D3(BJ)": -10.1, "rev-vdW-DF2": -11.6, "RPBE": -28.7}, "spread_in_decades": 1.5}]}, {"of": "From the adsorbed complex over saddle 2. The molecule can desorb instead, so this doesn't rank gases by how readily they react.", "rates": [{"celsius": 100, "log10_per_second": {"r²SCAN+rVV10": -12.8, "HSE06-D3(BJ)": -12.1, "rev-vdW-DF2": -12.0, "RPBE": null}, "spread_in_decades": 0.8}, {"celsius": 200, "log10_per_second": {"r²SCAN+rVV10": -7.4, "HSE06-D3(BJ)": -6.9, "rev-vdW-DF2": -6.9, "RPBE": null}, "spread_in_decades": 0.5}, {"celsius": 300, "log10_per_second": {"r²SCAN+rVV10": -4.0, "HSE06-D3(BJ)": -3.5, "rev-vdW-DF2": -3.5, "RPBE": null}, "spread_in_decades": 0.5}, {"celsius": 400, "log10_per_second": {"r²SCAN+rVV10": -1.5, "HSE06-D3(BJ)": -1.2, "rev-vdW-DF2": -1.1, "RPBE": null}, "spread_in_decades": 0.4}]}, {"of": "Backwards from intermediate 1 over saddle 1. The molecule can desorb instead, so this doesn't rank gases by how readily they react.", "rates": [{"celsius": 100, "log10_per_second": {"r²SCAN+rVV10": 9.0, "HSE06-D3(BJ)": 8.9, "rev-vdW-DF2": 8.7, "RPBE": 6.4}, "spread_in_decades": 0.3}, {"celsius": 200, "log10_per_second": {"r²SCAN+rVV10": 9.8, "HSE06-D3(BJ)": 9.8, "rev-vdW-DF2": 9.6, "RPBE": 7.8}, "spread_in_decades": 0.2}, {"celsius": 300, "log10_per_second": {"r²SCAN+rVV10": 10.4, "HSE06-D3(BJ)": 10.4, "rev-vdW-DF2": 10.2, "RPBE": 8.7}, "spread_in_decades": 0.2}, {"celsius": 400, "log10_per_second": {"r²SCAN+rVV10": 10.8, "HSE06-D3(BJ)": 10.8, "rev-vdW-DF2": 10.6, "RPBE": 9.3}, "spread_in_decades": 0.2}]}]}, "notes": ["HSE06-D3(BJ)'s exact exchange is on VASP's coarser grid (PRECFOCK = Fast). "], "states": {"about": "All of these are r²SCAN+rVV10's, unless a key names another method. An atom's number is its place in the cell, and a bonded neighbour is any atom within about 1.3 times the sum of the covalent radii, which at a saddle can be a mere contact. Energies count from the surface before the step, with any arriving gas far away. An imaginary wavenumber is from DFT's curvature along a direction that the optimiser's model gave, so its size is roughly a lower limit. Stiff vibrations are the harmonic ones above 1300 cm⁻¹, of the atoms around the reacting bonds alone. A slab's gap and edges are those of the whole thin slab at its k-points, surface states and underside included, so they aren't the material's own. Where a molecule has no bound empty level, its LUMO is a state of its box. The dipole is the whole cell's, and is positive where its positive end is on top. Bader's charges are from VASP's smooth valence density, in basins that critic2 found, and in tests lay up to 0.23 e from those of our DFT code (about 6% of Si's, and 10% of H's). ", "in_order": [{"state": "the surface before the step", "is": "a minimum", "lengths_Å": {"O147–H159": 0.98}, "stiff_vibrations_per_cm": [3598], "bonded_neighbours_Å": {"O134": "Al150 1.74, Al123 1.78, Al116 1.88", "O147": "H159 0.98, Al154 1.84, Al123 1.92, Al117 2.11", "H159": "O147 0.98"}, "bader_charges_e": {"O134": -1.65, "O147": -1.54, "H159": 0.67}, "gap_eV": {"r²SCAN+rVV10": 5.96, "HSE06-D3(BJ)": 6.88}, "band_edges_from_the_vacuum_eV": {"r²SCAN+rVV10": {"highest_filled": -8.76, "lowest_empty": -2.81}, "HSE06-D3(BJ)": {"highest_filled": -9.46, "lowest_empty": -2.58}}, "dipole_e_Å": -0.01}, {"state": "the arriving gas", "is": "a molecule of HfCl₄", "lengths_Å": {"Hf169–Cl170": 2.3}, "bonded_neighbours_Å": {"Hf169": "Cl173 2.30, Cl172 2.30, Cl171 2.30, Cl170 2.30", "Cl170": "Hf169 2.30"}, "bader_charges_e": {"Hf169": 2.32, "Cl170": -0.58}, "homo_lumo_gap_eV": {"r²SCAN+rVV10": 5.87, "HSE06-D3(BJ)": 6.8}}, {"state": "the adsorbed complex", "is": "a minimum off the path, the lowest that was found with the gas whole, which may lie at another site", "energy_eV": -0.36, "lengths_Å": {"Hf169–Cl170": 2.28, "Hf169–Cl162": 2.58, "Cl172–Al149": 2.38}, "stiff_vibrations_per_cm": [3548], "bonded_neighbours_Å": {"Al149": "O131 1.75, O139 1.77, O142 1.89, Cl172 2.38, Cl162 2.40", "Cl162": "Al149 2.40, Hf169 2.58", "Hf169": "Cl170 2.28, Cl171 2.30, Cl173 2.30, Cl172 2.56, Cl162 2.58", "Cl170": "Hf169 2.28", "Cl172": "Al149 2.38, Hf169 2.56"}, "bader_charges_e": {"Al149": 2.47, "Cl162": -0.74, "Hf169": 2.34, "Cl170": -0.54, "Cl172": -0.74, "sum over the atoms from the gas": -0.05}, "gap_eV": {"r²SCAN+rVV10": 5.08, "HSE06-D3(BJ)": 6.0}, "dipole_e_Å": 0.14, "other_bonds_since_the_reactants": "Al149–Cl172 and Cl162–Hf169 formed"}, {"state": "the path's start", "is": "a minimum", "energy_eV": -0.32, "lengths_Å": {"H159–Cl170": 2.11, "Hf169–O147": 4.78, "O147–H159": 0.99, "Hf169–O134": 6.1, "Hf169–Cl170": 2.39}, "other_bonds_since_the_reactants": "Cl163–Hf169 formed"}, {"state": "saddle 1", "is": "a saddle", "energy_eV": 0.58, "lengths_Å": {"H159–Cl170": 1.3, "Hf169–O147": 4.78, "O147–H159": 2.44, "Hf169–O134": 5.74, "Hf169–Cl170": 2.74}, "angles_deg": {"O147–H159–Cl170": 143, "Hf169–Cl170–H159": 113, "H159–O147–Hf169": 44, "Cl170–Hf169–O147": 48}, "stiff_vibrations_per_cm": [2689], "bonded_neighbours_Å": {"O134": "Al150 1.73, Al123 1.79, Al116 1.87", "O147": "Al154 1.72, Al123 1.82, Al117 1.91", "H159": "Cl170 1.30", "Hf169": "Cl172 2.28, Cl171 2.29, Cl173 2.29, Cl163 2.52, Cl170 2.74", "Cl170": "H159 1.30, Hf169 2.74"}, "bader_charges_e": {"O134": -1.65, "O147": -1.65, "H159": 0.39, "Hf169": 2.33, "Cl170": -0.35}, "gap_eV": {"r²SCAN+rVV10": 4.18, "HSE06-D3(BJ)": 5.18}, "dipole_e_Å": 0.63, "other_bonds_since_the_reactants": "Cl163–Hf169 formed"}, {"state": "intermediate 1", "is": "a minimum", "energy_eV": 0.3, "lengths_Å": {"H159–Cl170": 1.34, "Hf169–O147": 4.86, "O147–H159": 4.63, "Hf169–O134": 5.78, "Hf169–Cl170": 2.72}, "stiff_vibrations_per_cm": [2252], "bonded_neighbours_Å": {"O134": "Al150 1.73, Al123 1.79, Al116 1.86", "O147": "Al154 1.71, Al123 1.79, Al117 1.88", "H159": "Cl170 1.34", "Hf169": "Cl172 2.28, Cl173 2.29, Cl171 2.30, Cl163 2.51, Cl170 2.72", "Cl170": "H159 1.34, Hf169 2.72"}, "bader_charges_e": {"O134": -1.65, "O147": -1.65, "H159": 0.4, "Hf169": 2.34, "Cl170": -0.39}, "gap_eV": {"r²SCAN+rVV10": 4.15, "HSE06-D3(BJ)": 5.14}, "dipole_e_Å": 0.77, "other_bonds_since_the_reactants": "Cl163–Hf169 formed"}, {"state": "saddle 2", "is": "a saddle", "energy_eV": 1.6, "lengths_Å": {"H159–Cl170": 1.32, "Hf169–O147": 2.67, "O147–H159": 2.34, "Hf169–O134": 4.01, "Hf169–Cl170": 2.61}, "angles_deg": {"O147–H159–Cl170": 110, "Hf169–Cl170–H159": 100, "H159–O147–Hf169": 77, "Cl170–Hf169–O147": 71}, "stiff_vibrations_per_cm": [2380], "bonded_neighbours_Å": {"O134": "Al150 1.74, Al123 1.79, Al116 1.88", "O147": "Al154 1.74, Al123 1.87, Hf169 2.67", "H159": "Cl170 1.32", "Hf169": "Cl172 2.29, Cl173 2.30, Cl171 2.34, Cl163 2.58, Cl170 2.61, O147 2.67", "Cl170": "H159 1.32, Hf169 2.61"}, "bader_charges_e": {"O134": -1.65, "O147": -1.62, "H159": 0.42, "Hf169": 2.36, "Cl170": -0.39}, "gap_eV": {"r²SCAN+rVV10": 3.98, "HSE06-D3(BJ)": 4.93}, "dipole_e_Å": 0.33, "other_bonds_since_the_reactants": "Cl163–Hf169 formed"}, {"state": "the path's end", "is": "a minimum", "energy_eV": 1.56, "lengths_Å": {"H159–Cl170": 1.31, "Hf169–O147": 2.28, "O147–H159": 2.42, "Hf169–O134": 3.85, "Hf169–Cl170": 2.62}, "stiff_vibrations_per_cm": [2557], "bonded_neighbours_Å": {"O134": "Al150 1.74, Al123 1.78, Al116 1.88", "O147": "Al154 1.76, Al123 1.94, Hf169 2.28", "H159": "Cl170 1.31", "Hf169": "O147 2.28, Cl173 2.31, Cl172 2.32, Cl171 2.36, Cl170 2.62, Cl163 2.66", "Cl170": "H159 1.31, Hf169 2.62"}, "bader_charges_e": {"O134": -1.65, "O147": -1.58, "H159": 0.39, "Hf169": 2.4, "Cl170": -0.35}, "gap_eV": {"r²SCAN+rVV10": 4.16, "HSE06-D3(BJ)": 5.12}, "dipole_e_Å": 0.14, "other_bonds_since_the_reactants": "Cl163–Hf169 formed, and Al117–O147 parted"}, {"state": "the surface after the step", "is": "a minimum", "lengths_Å": {"Hf169–O147": 2.22, "Hf169–O134": 3.5}, "bonded_neighbours_Å": {"O134": "Al150 1.72, Al123 1.78, Al116 1.87", "O147": "Al154 1.77, Al123 1.90, Hf169 2.22", "Hf169": "O147 2.22, Cl172 2.31, Cl171 2.36, Cl173 2.37, Cl163 2.66, Cl167 2.71"}, "bader_charges_e": {"O134": -1.65, "O147": -1.58, "Hf169": 2.42}, "gap_eV": {"r²SCAN+rVV10": 3.97, "HSE06-D3(BJ)": 4.97}, "band_edges_from_the_vacuum_eV": {"r²SCAN+rVV10": {"highest_filled": -7.92, "lowest_empty": -3.95}, "HSE06-D3(BJ)": {"highest_filled": -8.57, "lowest_empty": -3.59}}, "dipole_e_Å": 0.08, "other_bonds_since_the_reactants": "Cl163–Hf169 and Cl167–Hf169 formed, and Al117–O147 parted"}, {"state": "the leaving gas", "is": "a molecule of HCl", "lengths_Å": {"H159–Cl170": 1.28}, "stiff_vibrations_per_cm": [2977], "bonded_neighbours_Å": {"H159": "Cl170 1.28", "Cl170": "H159 1.28"}, "bader_charges_e": {"H159": 0.3, "Cl170": -0.3}, "homo_lumo_gap_eV": {"r²SCAN+rVV10": 7.79, "HSE06-D3(BJ)": 8.31}}]}, "structures": {"about": "Positions in Å of the reacting groups and the atoms that hold them, with the vacuum along +z. The slab is periodic in its plane, so two bonded atoms may be printed a cell apart. The minima and saddles are r²SCAN+rVV10's.", "the path's start": "Al116 -2.73 6.74 14.00; Al117 -3.63 11.41 14.02; Al123 -1.74 9.26 14.35; O134 -2.90 8.20 15.21; O147 -2.07 10.85 15.39; Al150 -4.37 8.81 15.90; Al154 -0.71 11.98 15.86; H159 -2.61 10.78 16.21; Cl163 -0.02 12.38 17.87; Hf169 -1.69 11.66 20.09; Cl170 -3.10 11.26 18.20; Cl171 0.05 10.21 20.50; Cl172 -1.26 13.84 20.69; Cl173 -3.22 11.03 21.68", "saddle 1": "Al116 -2.73 6.76 13.98; Al117 -3.58 11.37 14.13; Al123 -1.76 9.30 14.36; O134 -2.89 8.18 15.19; O147 -2.15 10.83 15.27; Al150 -4.33 8.83 15.90; Al154 -0.83 11.87 15.68; H159 -3.21 11.67 17.30; Cl163 -0.29 12.08 17.88; Hf169 -1.11 10.87 19.93; Cl170 -3.42 11.38 18.55; Cl171 1.03 10.31 20.49; Cl172 -1.64 12.49 21.44; Cl173 -2.26 8.99 20.58", "saddle 2": "Al116 -2.73 6.76 14.01; Al117 -3.66 11.39 14.02; Al123 -1.72 9.28 14.51; O134 -2.96 8.19 15.21; O147 -1.94 10.68 15.73; Al150 -4.41 8.86 15.90; Al154 -0.76 11.95 15.73; H159 -3.54 11.89 16.93; Cl163 -0.44 12.58 17.84; Hf169 -1.29 10.18 18.27; Cl170 -3.55 11.50 18.19; Cl171 0.98 9.61 18.19; Cl172 -1.47 10.52 20.53; Cl173 -2.18 8.07 18.15", "the path's end": "Al116 -2.73 6.76 14.01; Al117 -3.70 11.41 13.95; Al123 -1.69 9.27 14.55; O134 -2.95 8.21 15.20; O147 -1.80 10.60 15.95; Al150 -4.41 8.87 15.89; Al154 -0.71 11.96 15.81; H159 -3.60 11.84 17.01; Cl163 -0.32 12.56 17.88; Hf169 -1.28 10.09 18.12; Cl170 -3.47 11.53 18.27; Cl171 1.01 9.52 18.11; Cl172 -1.44 10.44 20.40; Cl173 -2.15 7.95 18.11"}, "notes_on_the_results": {"doubts": ["What leaves is still bonded at the path's end (Hf169–Cl170), yet its leaving costs little or nothing. The surface's rearrangement afterwards probably hides that cost, so the desorption energy and the largest rise may be far too low."]}, "run_times": ["search for the step's paths with the learned potential PET-MAD and D3(BJ) (173 atoms): 11,593 s on 16 vCPUs (AMD EPYC).", "first guesses at the step's saddles with the learned potential PET-MAD and D3(BJ) (173 atoms): 1,008 s on 16 vCPUs (AMD EPYC).", "searches for saddles and their ends with a learned potential, and not DFT, 3 runs (173 atoms): 12 to 464 s each on one shared H100.", "turning groups about their bonds, with no energies: 3 s on 4 vCPUs (Intel Xeon).", "relaxations with a learned potential, and not DFT, 2 runs (171 to 173 atoms): 45 to 61 s each on one shared H100.", "checks of the proposed structures with the learned potential PET-MAD and D3(BJ), 2 runs (173 atoms): 74 to 168 s each on 8 vCPUs (AMD EPYC, Intel Xeon).", "r²SCAN+rVV10 relaxation in VASP, with the learned potential PET-MAD choosing the steps, 12 runs (168 to 173 atoms): 543 to 3,375 s each on 32 vCPUs (AMD EPYC, Intel Xeon).", "r²SCAN+rVV10 single point in VASP, after a rough start in RPBE, 17 runs (168 to 173 atoms): 303 to 1,696 s each on 32 vCPUs (AMD EPYC, Intel Xeon).", "r²SCAN+rVV10 relaxation of a molecule in VASP, with the learned potential PET-MAD choosing the steps, 2 runs (2 to 5 atoms): 69 to 147 s each on 8 vCPUs (AMD EPYC).", "r²SCAN+rVV10 single point of a molecule in VASP, after a rough start in RPBE, 2 runs (2 to 5 atoms): 127 to 165 s each on 8 vCPUs (AMD EPYC).", "r²SCAN+rVV10 search for saddles and their ends in VASP, with the learned potential PET-MAD choosing the steps (173 atoms): 24,590 s on 32 vCPUs (AMD EPYC).", "search for the lowest product with the learned potential PET-MAD and D3(BJ) (173 atoms): 885 s on 16 vCPUs (AMD EPYC).", "relaxations with the learned potential PET-MAD and D3(BJ) (171 atoms): 232 s on 16 vCPUs (AMD EPYC).", "rev-vdW-DF2 single point in VASP, after a rough start in RPBE, 8 runs (168 to 173 atoms): 405 to 1,093 s each on 16 vCPUs (AMD EPYC, Intel Xeon).", "RPBE single point in VASP, after a rough start in RPBE, 8 runs (168 to 173 atoms): 327 to 836 s each on 16 vCPUs (AMD EPYC, Intel Xeon).", "HSE06-D3(BJ) single point in VASP, after a rough start in RPBE, 8 runs (168 to 173 atoms): 1,139 to 3,469 s each on 32 vCPUs (AMD EPYC).", "rev-vdW-DF2 single point of a molecule in VASP, after a rough start in RPBE, 2 runs (2 to 5 atoms): 45 to 198 s each on 8 vCPUs (AMD EPYC).", "RPBE single point of a molecule in VASP, after a rough start in RPBE, 2 runs (2 to 5 atoms): 23 to 29 s each on 8 vCPUs (AMD EPYC, Intel Xeon).", "HSE06-D3(BJ) single point of a molecule in VASP, after a rough start in RPBE, 2 runs (2 to 5 atoms): 26 to 45 s each on 8 vCPUs (AMD EPYC, Intel Xeon).", "r²SCAN+rVV10 force constants by finite differences in VASP, 7 runs (168 to 173 atoms): 6,724 to 15,728 s each on 32 vCPUs (AMD EPYC, Intel Xeon).", "r²SCAN+rVV10 force constants by finite differences in VASP, 2 runs (2 to 5 atoms): 373 to 1,186 s each on 8 vCPUs (AMD EPYC, Intel Xeon)."]}